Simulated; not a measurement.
{"formula": "NbHSe2", "space_group": "R3m", "property": "refractive index and optical absorption", "method": {"name": "r²SCAN+rVV10 by independent particles, moved to HSE06's gap, without excitons, local fields, phonons or spin–orbit coupling", "program": "dft", "known_error": "In our tests on 54 crystals with direct gaps over 1.2 eV, it missed the refractive index measured below the gap by 3% on average, while Abbe numbers were about a quarter too high, and absorption near the edge was often only half the measured."}, "notes": ["Local fields would lower the index and the absorption most for light polarised perpendicular to its layers. In our tests on four layered semiconductors, that index less the one within the layers was 0.2 to 0.6 too high, so a large birefringence may be half the real one, and a small one many times too small or of the wrong sign.", "The onsets share the error of HSE06's gap. In our tests on 150 semiconductors to which it gave 1 to 4 eV, HSE06 missed the measured gap by 0.3 eV on average, and was up to about 1 eV too narrow in ionic ones.", "Coordinates of k are in the reciprocal axes of the conventional cell.", "The remaining notes are on the crystal's structure and ground state.", "The gap in r²SCAN+rVV10 is typically 20 to 30% too narrow, by our tests."], "structure": {"cell": {"a": 3.424, "c": 20.055}, "sites": [["Nb", "3a", 0, 0, 0], ["H", "3a", 0, 0, 0.3331], ["Se", "3a", 0, 0, 0.5792], ["Se", "3a", 0, 0, 0.754]], "relaxed_in": "r²SCAN+rVV10", "starting_structure": "a calculated one from the Alexandria database"}, "values": {"refractive_index_at_long_wavelengths": 3.31, "electronic_permittivity": 10.9, "refractive_index_at_589_nm": 3.75, "refractive_index_at_589_nm_by_polarisation": {"across c": 3.91, "along c": 3.42}, "birefringence_at_long_wavelengths": 0.32, "birefringence_at_589_nm": 0.484, "abbe_number": null, "onset_of_direct_absorption_at_1_per_μm_eV": 2.6, "onset_above_band_gap_eV": 0.64, "onset_of_direct_absorption_at_10_per_μm_eV": 2.81, "direct_absorption_at_589_nm_per_μm": 0, "efficiency_of_an_ideal_solar_cell_0.5_μm_thick_by_direct_absorption_percent": 7.9}, "ground_state": {"method": "r²SCAN+rVV10", "program": "dft", "energy_above_hull_meV_per_atom": 0, "magnetic_order": "none"}, "notes_on_the_results": {"notes": ["Every transition is moved up by 0.34 eV, which makes the least direct gap 2.51 eV, as in HSE06. The band gap in HSE06 is 1.96 eV, and without phonons nothing is absorbed between the two.", "The transition across r²SCAN+rVV10's least direct gap, at the zone-boundary point k = (0, 0, 1.5), is forbidden or nearly so: its Kane energy 2|p|²/m is under 0.01 eV. The first transition at that point whose mean Kane energy is 1 eV or more lies 0.77 eV higher.", "The polarisations' onsets lie close together: their spread, from where one reaches 1 per μm to where all do, is 0.07 eV.", "Up to 10 eV, the mean ε₂, smoothed by 0.1 eV, has peaks of 19 at 3.5 eV, 16 at 5.6 eV and 3.9 at 8.3 eV.", "The mean index rises by 0.5679 from 656 to 486 nm, for an Abbe number of 4.9, which doesn't count, since the crystal absorbs at or near those wavelengths.", "Sunlight (AM1.5G) offers 15.6 mA/cm² above the band gap of 1.96 eV, of which a film 500 nm thick on a mirror, with no reflection at its front, absorbs 5.3 by direct transitions. With only the radiative loss of a perfect absorber with that gap, a film's efficiency would be 7.9%. With so indirect a gap a real film also absorbs with a phonon's help, as silicon does, and could be far more efficient."]}, "run_times": {"this_property": ["HSE06 single point with band energies (4 atoms, 196 k-points, bands at 5 k-points): 24 s on 16 vCPUs (Intel Xeon).", "r²SCAN+rVV10 single point with independent-particle optics (4 atoms, 256 k-points, 43 bands, k·p interpolation between the k-points): 26 s on 4 vCPUs (Intel Xeon).", "r²SCAN+rVV10 single point with independent-particle optics (4 atoms, 256 k-points, 1 k-point for the optics, 12 empty bands): 11 s on 4 vCPUs (Intel Xeon).", "Together these used 8.9 vCPU-minutes."]}}